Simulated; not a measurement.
{"formula": "RbCd(CO3)F", "space_group": "P-6c2", "property": "electric field gradients and quadrupole couplings", "method": {"name": "r²SCAN", "program": "dft", "known_error": "In our tests on 74 crystals, 83 quadrupole couplings of various elements lay typically 10% from the measured ones, and within 25% four times in five, though small ones can be far off."}, "notes": ["The gradients are for atoms at rest. Vzz is the tensor's principal value of largest size. A coupling is the size of eQVzz/h, for the isotope's tabulated quadrupole moment Q (Stone, IAEA, INDC(NDS)-0833, 2021).", "The remaining notes are on the crystal's structure and ground state.", "The gap in r²SCAN is typically 20 to 30% too narrow, by our tests."], "structure": {"cell": {"a": 5.215, "c": 9.093}, "sites": [["Rb", "2a", 0, 0, 0], ["Cd", "2d", "1/3", "2/3", 0.25], ["C", "2f", "2/3", "1/3", 0.25], ["O", "6k", 0.3952, 0.1231, 0.25], ["F", "2c", "1/3", "2/3", 0]], "relaxed_in": "r²SCAN", "starting_structure": "a measured one from the Crystallography Open Database"}, "values": {"sites": {"Rb": {"Vzz_1e21_V_per_m2": -4.59, "asymmetry": 0.0, "Vzz_axis": "along c", "isotope": "87Rb", "quadrupole_coupling_size_MHz": 14.8, "highest_NQR_line_MHz": 7.41}, "Cd": {"Vzz_1e21_V_per_m2": 1.96, "asymmetry": 0.0}, "C": {"Vzz_1e21_V_per_m2": 2.97, "asymmetry": 0.0}, "O": {"Vzz_1e21_V_per_m2": 11.8, "asymmetry": 0.54, "isotope": "17O", "quadrupole_coupling_size_MHz": 7.29, "highest_NQR_line_MHz": 2.08}, "F": {"Vzz_1e21_V_per_m2": 8.14, "asymmetry": 0.0}}}, "ground_state": {"method": "r²SCAN", "program": "dft", "energy_above_hull_meV_per_atom": 0, "magnetic_order": "none"}, "run_times": {"this_property": ["r²SCAN single point with electric field gradients (14 atoms, 196 k-points): 14 s on 4 vCPUs (AMD EPYC)."]}}